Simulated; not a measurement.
{"formula": "Mg4As3", "space_group": "I-43d", "property": "optical response and colour of a metal", "method": {"name": "r²SCAN", "program": "dft", "known_error": "In our tests on 21 metals, its reflectance near 633 nm missed the measured one by 4 percentage points in the median, but by 19 to 28 in copper, TiN and AuAl₂, and in an earlier test by 38 in VN."}, "notes": ["The spectrum is that of independent particles, without local fields or spin–orbit coupling. The free electrons' damping isn't calculated, but taken as 0.1 eV. The transitions between bands are smeared by 0.1 eV, and their lifetimes, which would smooth peaks and dips, are left out.", "A reflectance is a flat surface's at normal incidence, and the colour is that of its mirror reflection in daylight. They and ε are means over polarisations. The film is free-standing and has that mean ε, and the sunlight is AM1.5G. The sphere is far smaller than the wavelength, and a value for a range is a mean over photon energy. The dip is the lowest clear local minimum from 390 to 750 nm, and its place is only rough.", "The lowest plasmon is taken as the first energy at which ε₁ rises through zero with an ε₂ under 2, or under 5 if that zero is sharp. The strongest peak of energy loss can lie far higher. Over 8 eV ε₁ often grazes zero, so the plasmon can be many eV wide, and another zero could have counted. Its energy hasn't been tested against measurement."], "values": {"unscreened_plasma_energy_of_free_electrons_eV": 2.66, "lowest_plasmon_eV": 16.18, "interband_onset_eV": null, "reflectance_percent": {"450 nm": 39, "550 nm": 30, "633 nm": 23, "650 nm": 22}, "permittivity_at_633_nm": {"ε1": 7.3, "ε2": 2.5}, "dip_in_reflectance": {"wavelength_nm": 750, "reflectance_percent": 14}, "interband_ε2": {"0.5 eV": 37, "0.75 eV": 21, "1 eV": 15, "1.25 eV": 5.9, "1.5 eV": 4.8, "2 eV": 2.4, "3 eV": 11, "5 eV": 13}, "colour_CIELAB": {"L*": 61, "a*": -4, "b*": -12, "C*": 13}, "sunlight_absorbed_by_an_opaque_piece_percent": 61, "daylight_through_a_10_nm_film_percent": 60, "absorption_of_a_small_sphere_in_water_um2_per_um3": {"400 to 700 nm": 5.6, "700 to 1350 nm": 14}, "mean_interband_ε2_from_800_to_2500_nm": 15}, "structure": {"cell": {"a": 8.154}, "sites": [["Mg", "16c", 0.0766, 0.0766, 0.0766], ["As", "12a", 0.375, 0, 0.25]], "relaxed_in": "r²SCAN", "starting_structure": "a guess, made by putting other elements into another crystal's structure, and relaxing or resizing it with learned potentials"}, "ground_state": {"method": "r²SCAN", "program": "dft", "energy_above_hull_meV_per_atom": 176, "magnetic_order": "none"}, "notes_on_the_results": {"notes": ["The mean ε₁ first rises through zero at 1.41 eV, but with an ε₂ of 6.1 that is too damped to count as a plasmon. The lowest zero that is sharp, or has little loss, is the plasmon at 16.18 eV.", "Up to 8 eV, the mean ε₂ of the transitions between bands has a local peak of 20 at 3.9 eV. It is already over 1 at 0.3 eV, the lowest energy that is looked at, so no onset is given. A clear window, in which it stays under 1 just above the plasmon, is looked for only where the plasmon lies under 5 eV.", "Between 0.5 and 5 eV, a small sphere of it in water absorbs with its most prominent peak at 1.24 eV, where its cross-section for each volume is 21 μm² per μm³ and ε is −2.8 + 6.2i. By 5 eV that cross-section has risen further, to 40. The sphere's plasmon needs ε₁ near −3.5 and a small ε₂."]}, "run_times": {"this_property": ["r²SCAN single point with independent-particle optics (14 atoms, 6×6×6 k-mesh, 165 bands, k·p interpolation between the k-points): 37 s on 4 vCPUs (AMD EPYC)."]}}